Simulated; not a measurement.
{"formula": "VNiP", "space_group": "Pnma", "property": "electron–phonon coupling and superconductivity", "method": {"name": "An attempt at harmonic phonons and their coupling to the electrons by linear response in r²SCAN, without spin–orbit coupling, and then at the isotropic Eliashberg equations, with an assumed μ* of 0.13, the conventional value (arXiv:cond-mat/9604124), which we take at the phonons' root mean square energy", "program": "dft", "known_error": "In our tests on 39 superconductors it gave 0.3 to 5.5 times the measured transition temperature, and typically 1.3 times, on 20 its λ was typically 1.5 times the value inferred from experiment, and a few metals that hardly superconduct, or don't, got transitions of up to 12 K."}, "caution": "Some of these results are doubtful; see the notes after them.", "structure": {"cell": {"a": 5.85, "b": 3.515, "c": 6.807}, "sites": [["V", "4c", 0.0273, 0.25, 0.1686], ["Ni", "4c", 0.1437, 0.25, 0.5649], ["P", "4c", 0.2654, 0.25, 0.8748]], "relaxed_in": "r²SCAN", "starting_structure": "a calculated one from the Materials Project"}, "values": {"electron_phonon_coupling_lambda": null, "superconducting_temperature_K": null}, "ground_state": {"method": "r²SCAN", "program": "dft", "energy_above_hull_meV_per_atom": 0, "magnetic_order": "antiferromagnetic"}, "notes_on_the_results": {"notes": ["No value is given. The ground state has moments, which a run in PBEsol didn't keep, and this calculation is of the crystal without them.", "The run's numbers follow all the same. They may be far off.", "The DFT code relaxed the crystal again in r²SCAN, where its volume is 1.8% smaller and its cell's proportions change by 3%. Linear response gave its harmonic phonons and their coupling to the electrons, on a mesh that stands for a supercell 11 Å wide. The electrons' smearing of 0.4 eV, with which the phonons were calculated, can hide a weak charge-density wave. For the sums over the Fermi surface, the phonons and their coupling were interpolated onto a much denser mesh.", "Coupling: λ = 0.21, with 0.25 states per eV per atom at r²SCAN's Fermi level. The density of states is averaged over much less than 0.1 eV, and a mean over that range differs from it. The phonons that couple have a logarithmic mean of 21.0 meV and a root mean square of 25.8 meV, so λ⟨ω²⟩ = 139 meV². That product goes inversely as the mass of the atoms that move, so it weighs light atoms most, and compares the strength of scattering only between crystals of like masses. The highest phonon is 53.8 meV.", "Phonons under 20.9 meV give half of λ. By wavevector, the 39% of the zone that couples most strongly gives half. The three lowest of the 36 branches give 28%. By the atoms that move, V gives 0.09, Ni gives 0.08 and P gives 0.04.", "Transition: the isotropic Eliashberg equations give none down to 0.1 K with an assumed repulsion of μ* = 0.13, or even 0.10.", "The coupling makes the electrons 1 + λ = 1.21 times as heavy, and with that their heat capacity over the temperature is γ = 2.10 mJ/(mol K²) per formula unit. The bands alone give a plasma energy of E = 1.9 eV and a Fermi speed of v = 0.25 × 10⁶ m/s, in the mean over directions. With no isotropic transition, no gap, penetration depth or coherence length is given.", "With an eighth of the points on the mesh for the Fermi surface, λ comes out within 1%. The full mesh's density of states is within 3% of the converged one. The phonons' own mesh wasn't refined. At q = (0, 0, 0.5), q = (0, 0.5, 0.5), q = (0.5, 0, 0) and q = (0.5, 0.5, 0) in the reciprocal axes of the cell that is given, where a distortion would double the primitive cell, the phonons are merely interpolated, so an instability there could be missed.", "The remaining notes are on the crystal's structure and ground state.", "Only some starts reach its moments, and DFT often gives such a metal moments that the real one lacks, so this one's may not be real."]}, "run_times": {"this_property": ["r²SCAN single point, 2 runs (12 atoms): 9 s (60 k-points) and 20 s (600 k-points) on 4 vCPUs (Intel Xeon).", "r²SCAN relaxation (12 atoms, 280 k-points, 6 steps): 7 s on 16 vCPUs (AMD EPYC).", "r²SCAN DFPT electron–phonon coupling with its ground state, Boltzmann resistivity and Eliashberg equations (12 atoms, 216 k-points, 8-point q-mesh, 4,096-point fine k- and q-mesh): 84 min on 60 vCPUs (Intel Xeon).", "Together these used 84 vCPU-hours."]}}